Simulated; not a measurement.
{"formula": "Ag2HfF6", "space_group": "P-62m", "property": "infrared spectrum", "method": {"name": "r²SCAN, from the harmonic vibrations at Γ and the Born charges", "program": "dft", "known_error": "In our tests of r²SCAN on 200 measured infrared and Raman lines of 41 crystals, half of the frequencies were within 1.6% and nine in ten within 7%, soft ones worst, but no intensity was compared with a measurement."}, "notes": ["By symmetry, the optical modes are 2A1′ + 2E″, seen in Raman spectra alone; 3A2″, seen in infrared spectra alone; 6E′, seen in both Raman and infrared spectra; and A1″ + 2A2′, seen in neither.", "Only a few kinds of bond are examined in naming a mode's motion, so it may also stretch others.", "The lines are at their harmonic, transverse frequencies. Stability away from Γ wasn't calculated. Intensities are areas, averaged over directions and for a mole of the formula as it's written. A relative one has the largest as 100, and is null where symmetry forbids the line. Brackets give the direction of the field that is absorbed. Only the main shares of the kinetic energy are given.", "The values leave out spin–orbit coupling.", "The remaining notes are on the crystal's structure and ground state.", "r²SCAN puts Cu's and Ag's filled d levels too high, so such a compound's gap is typically 1 to 2 eV too narrow, and can close.", "With spin–orbit coupling a gap in r²SCAN is usually too narrow, so it needn't be nearer the real one than the gap without."], "caution": "Some of these results are doubtful; see the notes after them.", "structure": {"cell": {"a": 6.143, "c": 3.411}, "sites": [["Ag", "2c", "1/3", "2/3", 0], ["Hf", "1b", 0, 0, 0.5], ["F", "3f", 0.2279, 0, 0], ["F", "3g", 0.664, 0, 0.5]], "relaxed_in": "r²SCAN", "starting_structure": "a calculated one, made by putting other elements into a structure from the Materials Project or the Crystallography Open Database and relaxing it with the learned potential PET-OMat"}, "values": {"infrared_active_lines": 9, "strongest_line_cm-1": 296, "its_intensity_km_per_mol": 658, "total_intensity_km_per_mol": 2035, "highest_polar_longitudinal_frequency_cm-1": 475, "lines": [{"frequency_cm-1": 45, "symmetry": "A1″", "relative_intensity": null, "raman_active": false, "kinetic_energy": "Ag 100%"}, {"frequency_cm-1": 62, "symmetry": "A2″ (∥ c)", "relative_intensity": 4, "raman_active": false, "kinetic_energy": "Ag 57%, Hf 31%"}, {"frequency_cm-1": 108, "symmetry": "E′ (⊥ c)", "relative_intensity": 0, "raman_active": true, "kinetic_energy": "Ag 99%"}, {"frequency_cm-1": 114, "symmetry": "A2′", "relative_intensity": null, "raman_active": false, "kinetic_energy": "F 100%"}, {"frequency_cm-1": 135, "symmetry": "E′ (⊥ c)", "relative_intensity": 22, "raman_active": true, "kinetic_energy": "Ag 57%, Hf 27%, F 16%"}, {"frequency_cm-1": 196, "symmetry": "A2″ (∥ c)", "relative_intensity": 93, "raman_active": false, "kinetic_energy": "F 66%, Hf 33%", "motion": "stretches Hf–F"}, {"frequency_cm-1": 220, "symmetry": "E′ (⊥ c)", "relative_intensity": 2, "raman_active": true, "kinetic_energy": "F 96%"}, {"frequency_cm-1": 228, "symmetry": "E″", "relative_intensity": null, "raman_active": true, "kinetic_energy": "F 100%"}, {"frequency_cm-1": 296, "symmetry": "E′ (⊥ c)", "relative_intensity": 100, "raman_active": true, "kinetic_energy": "F 75%, Hf 25%", "motion": "stretches Hf–F"}, {"frequency_cm-1": 350, "symmetry": "E″", "relative_intensity": null, "raman_active": true, "kinetic_energy": "F 100%", "motion": "stretches Hf–F"}, {"frequency_cm-1": 357, "symmetry": "E′ (⊥ c)", "relative_intensity": 51, "raman_active": true, "kinetic_energy": "F 91%", "motion": "stretches Hf–F"}, {"frequency_cm-1": 367, "symmetry": "A2′", "relative_intensity": null, "raman_active": false, "kinetic_energy": "F 100%"}, {"frequency_cm-1": 385, "symmetry": "A2″ (∥ c)", "relative_intensity": 8, "raman_active": false, "kinetic_energy": "F 99%", "motion": "stretches Hf–F"}, {"frequency_cm-1": 392, "symmetry": "A1′", "relative_intensity": null, "raman_active": true, "kinetic_energy": "F 100%", "motion": "stretches Hf–F"}, {"frequency_cm-1": 424, "symmetry": "E′ (⊥ c)", "relative_intensity": 29, "raman_active": true, "kinetic_energy": "F 98%"}, {"frequency_cm-1": 510, "symmetry": "A1′", "relative_intensity": null, "raman_active": true, "kinetic_energy": "F 100%", "motion": "stretches Hf–F"}]}, "ground_state": {"method": "r²SCAN", "program": "dft", "energy_above_hull_meV_per_atom": 15, "magnetic_order": "none"}, "notes_on_the_results": {"notes": ["The second strongest line, at 196 cm⁻¹, is 93% as strong as the strongest, so a small error could make them change places.", "The Born charges, as means over directions and each element's atoms, are 1.45 for Ag, 4.64 for Hf and −1.26 for F. A line's dipole needn't follow from the mean Born charges, since their principal values run from −1.80 to −0.88 for F.", "The remaining notes are on the crystal's structure and ground state.", "The crystal lies 15 meV per atom above another structure of this formula, one built by analogy with a form of K₂HfF₆, in space group C2/c."]}, "run_times": {"this_property": ["r²SCAN DFPT Γ-point phonons, permittivity and Born charges with their ground state (9 atoms, 112 k-points, further k-points of its own for the field's response): 44 s on 4 vCPUs (AMD EPYC)."]}}